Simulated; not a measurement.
{"material": "amorphous In₇₀Si₂₁Zn₉ oxide", "nominal_atomic_percent": {"In": 27.34, "O": 60.94, "Si": 8.2, "Zn": 3.52}, "how_its_cells_were_made": "The learned potential PET-MAD-S 1.6 cooled 6 melts of about 102 atoms (starting temperature 3000 to 3900 K) at 67 to 85 K/ps, with its pressure corrected to DFT's, to 45% of their starting temperature, and then to 300 K in a few ps. VASP, in r²SCAN+rVV10 without spin, then relaxed each glass's atoms and volume at 0 K. Springs kept the hot anions from pairing. So fast a quench leaves more disorder than a real glass has, and the composition may really crystallise or unmix.", "cell": "Number 1 of 6. One cell's values scatter about the glass's.", "atoms_in_the_cell": {"In": 28, "O": 62, "Si": 8, "Zn": 4}, "structure": {"method": "A learned potential's quench, last relaxed in r²SCAN+rVV10 by our DFT code.", "cubic_cell_side_angstrom": 10.909, "positions_angstrom": {"In": [[3.87, 7.58, 2.32], [6.85, 1.91, 10.89], [4.26, 10.63, 0.97], [0.04, 7.2, 2.61], [10.61, 4.67, 6.46], [6.65, 4.45, 5.63], [10.39, 9.9, 6.91], [0.46, 6.99, 8.57], [2.91, 9.38, 7.31], [1.1, 10.32, 3.74], [4.36, 1.68, 6.99], [8.24, 4.41, 2.73], [7.98, 8.24, 9.65], [1.07, 1.81, 6.48], [0.42, 4.21, 3.42], [6.08, 1.79, 3.45], [7.31, 10.05, 6.9], [6.06, 5.24, 0.19], [1.94, 6.98, 5.27], [9.32, 5.66, 0.01], [2.55, 5.8, 0.13], [3.24, 2.48, 1.92], [9.61, 0.7, 9.51], [5.28, 7.31, 5.71], [9.1, 10.15, 1.8], [2.01, 0.88, 9.47], [9.29, 1.51, 4.37], [8.79, 7.04, 5.31]], "O": [[3.61, 7.48, 6.94], [3.77, 9.84, 9.22], [7.61, 5.71, 4.21], [0.83, 8.35, 4.16], [9.85, 7.41, 9.96], [0.49, 3.36, 7.94], [5.63, 0.2, 7.8], [7.71, 0.21, 3.33], [3.53, 3.86, 0.35], [7.42, 6.13, 9.73], [8.42, 3.78, 6.98], [7.87, 1.82, 8.88], [5.3, 1.56, 1.59], [5.71, 3.46, 9.86], [2.84, 1.06, 0.43], [0.09, 0.67, 8.03], [0.84, 5.03, 9.99], [9.63, 6.33, 7.28], [4.92, 0.85, 4.96], [6.89, 6.33, 6.63], [2.58, 0.55, 7.38], [7.78, 8.79, 0.8], [3.46, 2.45, 8.85], [8.73, 0.85, 0.44], [2.19, 4.87, 4.46], [3.78, 5.13, 9.17], [8.85, 9.01, 5.85], [5.84, 10.82, 10.48], [0.31, 2.24, 10.31], [0.99, 8.56, 7.24], [6.26, 8.84, 8.66], [6.15, 2.78, 6.94], [10.12, 5.4, 1.91], [4.32, 3.37, 3.61], [2.96, 9.87, 5.18], [2.71, 0.76, 3.38], [0.88, 10.19, 10.21], [2.75, 9.14, 1.18], [6.18, 7.95, 2.79], [4.65, 10.01, 3.01], [8.23, 1.11, 6.37], [7.64, 6.21, 1.41], [0.02, 0.3, 5.32], [1.46, 5.83, 7.02], [0.1, 8.83, 1.3], [10.57, 0.41, 2.64], [1.33, 3.11, 2.01], [6.03, 9.2, 5.54], [9.64, 2.89, 2.78], [4.54, 6.52, 0.68], [7.44, 3.0, 4.29], [8.82, 9.87, 8.51], [10.58, 5.93, 4.61], [1.72, 7.64, 10.2], [4.5, 4.88, 5.82], [3.81, 7.18, 4.28], [1.98, 6.48, 2.03], [8.86, 8.08, 3.01], [2.93, 2.79, 5.87], [7.17, 3.67, 1.12], [10.79, 3.02, 5.21], [9.42, 4.06, 9.64]], "Si": [[0.08, 3.66, 9.49], [3.47, 3.98, 4.87], [7.57, 7.69, 2.05], [4.09, 3.63, 9.74], [1.36, 8.95, 0.23], [5.35, 10.12, 9.08], [3.84, 10.8, 4.21], [7.69, 2.33, 7.35]], "Zn": [[10.78, 1.99, 1.4], [8.05, 5.42, 8.09], [3.36, 5.59, 7.44], [6.53, 9.64, 3.77]]}}, "density": {"method": "The volume that VASP's r²SCAN+rVV10 gave after the learned potential's quench.", "known_error": "It was 4% from the measured density (root mean square) in 45 oxide glasses and dense films.", "g_per_cm3": 6.0}, "thermal_conductivity": {"method": "Calculated by the harmonic theory of Allen and Feldman, in r²SCAN+rVV10 without spin, by our plane-wave PAW DFT code. That relaxed the cell's atoms again at its volume, to 0.003 eV/Å, and found its force constants by perturbation theory, at 500 eV and Γ. They were interpolated to 4×4×4 wavevectors, with the long-ranged forces of the Born charges. A mode's diffusivity sums its couplings to the others by the heat flux, and we gave that sum's delta function a Gaussian's standard deviation of 1 meV, which is four spacings of the lower half of the modes. The modes have Bose–Einstein statistics, and the structure is frozen at every temperature. Anharmonicity, the long free paths of sound waves, any electrons' heat and a film's interfaces are left out.", "known_error": "It usually reads low, and it failed its check on films. For about 55 bulk oxide glasses at room temperature, it gave a median 0.8 of the measured value, and 0.65 to 1.1 for eight in ten. About a quarter of those were measured as diffusivities, which we multiplied by our own heat capacities. For 19 oxide and nitride films the median was 0.8 too, but that range was 0.5 to 1.6, and it predicted the changes between one laboratory's films no better than assuming none. In–Zn and In–Ga–Zn oxides read 0.45 to 0.75, and no oxide of Hf or Zr could be checked. Other temperatures are nearly unchecked, and the cold values can be much lower still, as Si₃N₄'s was at 100 K.", "at_300_k_w_per_m_k": 0.687, "along_x_y_and_z_at_300_k_w_per_m_k": [0.667, 0.707, 0.688], "by_temperature_w_per_m_k": {"100 K": 0.413, "150 K": 0.528, "200 K": 0.602, "250 K": 0.652, "300 K": 0.687, "400 K": 0.73, "500 K": 0.754, "600 K": 0.769}}, "dielectric_response": {"method": "Perturbation theory in r²SCAN+rVV10 by our DFT code, on a shifted 2×2×2 mesh, with the ions' part from the harmonic modes at Γ. One soft mode can dominate that part in a cell.", "known_error": "These weren't themselves checked against measurements. In 356 oxide cells both constants were a median 2% above those of a method in VASP, whose static constant erred by about 25% against measured oxides. That one was 1.6 to 1.8 times too high for five of nine films with much La or Zr, and only 0.4 to 0.6 of the four highest measured constants, those of Nb₂O₅, SrTa₂O₆, LaLuO₃ and a bismuth borate.", "electronic_dielectric_constant": 3.91, "static_dielectric_constant": 14.5, "mean_born_charges_e": {"In": 3.27, "O": -2.03, "Si": 3.19, "Zn": 2.15}}, "run_times": ["r²SCAN+rVV10 relaxation, perturbation theory with a field and Allen–Feldman sums in our DFT code (102 atoms): 609 s on 16 vCPUs (AMD EPYC)."]}